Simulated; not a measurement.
{"formula": "C2H3N", "space_group": "Cmc2_1", "property": "refractive index and optical absorption", "method": {"name": "r²SCAN+rVV10 by independent particles, moved to HSE06's gap, without excitons, local fields, phonons or spin–orbit coupling", "program": "dft", "known_error": "In our tests on three crystals of molecules or rare-gas atoms the refractive index was 6 to 9% too high, partly because their relaxed cells are denser than the measured ones."}, "notes": ["Local fields, which are strong in a molecule or a molecular ion, would lower the index most along its bonds, and can halve the birefringence.", "The onsets rest on HSE06's gap, which is too narrow in such crystals, and leave out excitons, which lower a real edge and so take back much of that error, or reverse it. In our two tests, that gap lay 0.3 and 0.4 eV above the measured edge of absorption.", "The remaining notes are on the crystal's structure and ground state.", "In a crystal of molecules, the gap in r²SCAN+rVV10 was typically 35 to 45% narrower than by G₀W₀ in our tests."], "caution": "The crystal's structure or ground state is in some doubt; see the notes after the results.", "structure": {"cell": {"a": 5.805, "b": 5.113, "c": 7.587}, "sites": [["C", "4a", 0, 0.0627, 0], ["C", "4a", 0, 0.2761, 0.1241], ["H", "4a", 0, 0.1232, 0.5709], ["H", "8b", 0.1531, 0.0746, 0.9168], ["N", "4a", 0, 0.4468, 0.2239]], "relaxed_in": "r²SCAN+rVV10", "starting_structure": "a measured one from the Crystallography Open Database"}, "values": {"refractive_index_at_long_wavelengths": 1.6, "electronic_permittivity": 2.56, "refractive_index_at_589_nm": 1.62, "refractive_index_at_589_nm_by_polarisation": {"along a": 1.49, "along b": 1.7, "along c": 1.65}, "birefringence_at_long_wavelengths": 0.194, "birefringence_at_589_nm": 0.205, "abbe_number": 55, "onset_of_direct_absorption_at_1_per_μm_eV": 8.18, "onset_above_band_gap_eV": 0.28, "onset_of_direct_absorption_at_10_per_μm_eV": 8.23, "direct_absorption_at_589_nm_per_μm": 0, "efficiency_of_an_ideal_solar_cell_0.5_μm_thick_by_direct_absorption_percent": 0.0}, "ground_state": {"method": "r²SCAN+rVV10", "program": "dft", "energy_above_hull_meV_per_atom": 229, "magnetic_order": "none"}, "notes_on_the_results": {"notes": ["Every transition is moved up by 1.16 eV, which makes the least direct gap 8.18 eV, as in HSE06. The band gap in HSE06 is 7.90 eV, and without phonons nothing is absorbed between the two.", "The transition across r²SCAN+rVV10's least direct gap, at Γ, is allowed: its Kane energy 2|p|²/m is 1.89 eV, as a mean over polarisations (0.00 along a, 0.00 along b and 5.7 along c).", "Some polarisation reaches 1 per μm at 8.18 eV, and at 8.31 eV all of them do, a spread of 0.13 eV. By axis, it is first reached at 8.31 eV along a, 8.18 eV along b and 8.18 eV along c.", "Up to 15 eV, the mean ε₂, smoothed by 0.1 eV, has peaks of 7.2 at 9.0 eV and 2.8 at 13.7 eV.", "The remaining notes are on the crystal's structure and ground state.", "Its volume ends 13% smaller and its cell's a ends 6% shorter than in the measured structure from which it began. The calculation leaves out thermal and zero-point expansion.", "Another structure of this formula, in space group P2_12_12_1, made of separate C₄H₆N₂ molecules, lies 87 meV per atom below the crystal."]}, "run_times": {"this_property": ["HSE06 single point with band energies (12 atoms, 75 k-points, bands at 7 k-points): 8 s on 16 vCPUs (AMD EPYC).", "r²SCAN+rVV10 single point with independent-particle optics (12 atoms, 144 k-points, 72-point k-mesh for the optics, 49 bands, k·p interpolation between the k-points): 23 s on 4 vCPUs (AMD EPYC).", "r²SCAN+rVV10 single point with independent-particle optics (12 atoms, 144 k-points, 1 k-point for the optics, 23 empty bands): 11 s on 4 vCPUs (AMD EPYC).", "Together these used 4.4 vCPU-minutes."]}}